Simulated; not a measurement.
{"formula": "(NH4)2C8O4F4", "space_group": "C2/m", "property": "spin–orbit splittings at the band edges", "method": {"name": "r²SCAN with spin–orbit coupling", "program": "dft", "known_error": "In our tests on 11 semiconductors with no atom heavier than tellurium, r²SCAN's split-off energies were typically 5% under the measured ones (in Carrier and Wei, arXiv:cond-mat/0403409), while its gaps are usually too narrow, and its spin splittings have had only one test against measurement (Sakano et al., arXiv:1205.3005)."}, "notes": ["The bands, and so the gap, were made self-consistent with spin–orbit coupling, with no atom moved.", "The crystal has an inversion, which with time reversal keeps every level twofold, so no band's spins are split.", "Coordinates of k are in the reciprocal axes of the conventional cell.", "The remaining notes are on the crystal's structure and ground state.", "In a crystal of molecules, the gap in r²SCAN+rVV10 was typically 35 to 45% narrower than by G₀W₀ in our tests."], "structure": {"cell": {"a": 6.636, "b": 19.613, "c": 3.515, "beta": 92.63}, "sites": [["C", "4g", 0, 0.0726, 0], ["C", "4g", 0, 0.1495, 0], ["C", "8j", 0.1688, 0.0353, 0.1248], ["H", "8j", 0.0742, 0.2619, 0.6949], ["H", "8j", 0.1057, 0.3228, 0.3688], ["O", "8j", 0.1568, 0.1789, 0.8998], ["N", "4h", 0, 0.2939, 0.5], ["F", "8j", 0.1653, 0.433, 0.7374]], "relaxed_in": "r²SCAN+rVV10", "starting_structure": "a measured one from the Crystallography Open Database"}, "values": {"r²SCAN_gap_without_the_coupling_eV": 3.36, "r²SCAN_gap_with_the_coupling_eV": 3.36, "valence_top_at": "zone-boundary point k = (0, 1, 0)", "conduction_bottom_at": "zone-boundary point k = (0, 1, 0.5)", "valence_spin_splitting_meV": 0, "valence_spin_splitting_coefficient_α_eV_Å": 0, "conduction_spin_splitting_meV": 0, "conduction_spin_splitting_coefficient_α_eV_Å": 0}, "ground_state": {"method": "r²SCAN+rVV10", "program": "dft", "energy_above_hull_meV_per_atom": 203, "magnetic_order": "none"}, "notes_on_the_results": {"notes": ["Without the coupling, neither edge is a threefold level that lies clear of the other bands, so no split-off energy is given.", "The remaining notes are on the crystal's structure and ground state.", "Its volume ends 6% smaller than in the measured structure from which it began. The calculation leaves out thermal and zero-point expansion."]}, "run_times": {"this_property": ["r²SCAN single point (26 atoms, 48 k-points): 9 s on 4 vCPUs (AMD EPYC).", "r²SCAN single point (26 atoms, 168 k-points): 9 s on 16 vCPUs (AMD EPYC).", "r²SCAN single point with band energies, 2 runs (26 atoms, 48 k-points): 6 s (bands at 44 k-points) and 9 s (bands at 118 k-points) on 16 vCPUs (AMD EPYC).", "r²SCAN+SOC single point with band energies (26 atoms, 48 k-points, with a search for the band edges over many further k-points): 9 s on 16 vCPUs (AMD EPYC).", "Together these used 9.4 vCPU-minutes."]}}